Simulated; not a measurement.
{"formula": "K2RhBr2Cl4", "space_group": "I4/mmm", "property": "magnetic ordering temperature, exchange couplings and magnons", "method": {"name": "r²SCAN linear response, with a classical Monte Carlo", "program": "The DFT code and UppASD 6.0.2"}, "notes": ["These values belong to the calculated collinear order, which may well not be the real one, and another order would have others.", "The spins are turned slightly, with all the electrons free to relax, and the energy is mapped on E = −Σ J e·e over pairs of unit vectors, so a positive J favours parallel spins.", "The Curie–Weiss temperature is much rougher than an ordering temperature, and can have the wrong sign where couplings compete.", "A coupling's neighbours are the number of such pairs that an atom of its first site has, on average.", "The remaining notes are on the crystal's structure and ground state.", "Without a U, r²SCAN+rVV10 can turn an insulating oxide or halide with moments into a metal.", "r²SCAN+rVV10 can give a metal moments that are too large, or that the real one lacks, and can choose the wrong order."], "caution": "Some of these results are doubtful; see the notes after them.", "values": {"curie_temperature_K": 113, "mean_field_temperature_K": 149, "curie_weiss_temperature_K": 149, "model_keeps_the_order": true, "magnon_bandwidth_meV": 163, "spin_wave_stiffness_meV_Å2": 542, "exchange_stiffness_pJ_per_m": 0.93, "mean_spins_with_what_they_induce_μB": {"Rh": 1.0}, "chief_couplings": [{"pair": "Rh–Rh", "distance_Å": 6.84, "neighbours": 8, "J_meV": 5.16}, {"pair": "Rh–Rh", "distance_Å": 7.06, "neighbours": 4, "J_meV": -0.2}, {"pair": "Rh–Rh", "distance_Å": 11.72, "neighbours": 8, "J_meV": -0.36}]}, "structure": {"cell": {"a": 7.055, "c": 9.364}, "sites": [["K", "4d", 0, 0.5, 0.25], ["Rh", "2a", 0, 0, 0], ["Br", "4e", 0, 0, 0.2612], ["Cl", "8h", 0.2337, 0.2337, 0]], "relaxed_in": "r²SCAN+rVV10", "starting_structure": "a calculated one from the Alexandria database"}, "ground_state": {"method": "r²SCAN+rVV10", "program": "dft", "energy_above_hull_meV_per_atom": 35, "magnetic_order": "ferromagnetic"}, "notes_on_the_results": {"notes": ["An oxide or a halide without a gap is often a false metal, whose couplings can be far from the real crystal's.", "In this calculation it is a metal. The moment on Br (0.13 μB) counts as induced, and not as a spin. Induced moments are by Hirshfeld's partitioning.", "All of one atom's couplings add up to: Rh +38.6 meV. The model fades them out between 12 and 24 Å, and each sum is of the faded ones, though the chief couplings are given whole.", "In the model this order is stable against every small turn, so no spiral, canting or other order lies lower.", "Moments this small change their size as they turn, which the model leaves out, so the temperatures may be wrong by a factor of two or more.", "The magnons are from linear spin-wave theory without anisotropy. Their stiffness is the geometric mean of three principal values that run from 460 to 740 meV Å². The higher magnons would be broadened by the electrons' spin flips. The model holds these small moments at a fixed size, so its magnons may be far off.", "The response is on a k-mesh of 432 points, with a smearing of 0.1 eV.", "A metal's distant couplings converge slowly. In our test on 142 metals of up to 16 atoms, by the force theorem, a k-mesh 1.5 times as fine, with the couplings faded out by 36 Å, changed the mean-field temperature by a median 1%. It changed those stiffnesses and magnon speeds that we would give as values by a median 3%, and one in ten by over 14%, and it reversed the order's stability against small turns in 9 of the metals.", "The remaining notes are on the crystal's structure and ground state.", "The ground state leaves out spin–orbit coupling, which is strong on Rh, and can change or remove the moments, and with them the order and any gap."]}, "run_times": {"this_property": ["r²SCAN single point (9 atoms, 4×4×4 k-mesh, spin-polarised, light settings): 9 s on 4 vCPUs (Intel Xeon).", "r²SCAN single point with exchange couplings (9 atoms, 432 k-points, spin-polarised): 4.7 min on 8 vCPUs (Intel Xeon).", "UppASD, classical Heisenberg Monte Carlo temperature scan with the model's ground state and spin waves (1 spin and 120 couplings per cell, supercells of some thousands of spins): 2.1 min on 2 vCPUs (Intel Xeon).", "Together these used 43 vCPU-minutes."]}}